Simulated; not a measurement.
{"formula": "ZrSeS2", "space_group": "P2_1/m", "property": "quasiparticle band gap", "method": {"name": "G₀W₀ from r²SCAN, without phonons or spin–orbit coupling, but for the values that name the coupling", "program": "dft", "known_error": "In our tests on nine chalcogenides, nitrides and silicides of early transition metals, G₀W₀ from r²SCAN missed the measured gap by 0.15 eV on average, and was usually too wide."}, "notes": ["For the gap with spin–orbit coupling, each band edge is moved as the coupling moves it in r²SCAN.", "The DFT code gives the quasiparticle levels, and our own scripts extrapolate them in plane waves and k-points and interpolate them onto a denser mesh of k-points.", "Coordinates of k are in the reciprocal axes of the conventional cell."], "caution": "Some of these results are doubtful; see the notes after them.", "values": {"band_gap_eV": 1.59, "gap_type": "indirect, but nearly direct", "valence_top_at": "Γ", "conduction_bottom_at": "zone-boundary point k = (0, 0, 0.5)", "least_direct_gap_eV": 1.64, "least_direct_gap_at": "zone-boundary point k = (0, 0, 0.5)", "numerical_error_eV": 0.06, "quasiparticle_weight_at_valence_top": 0.77, "quasiparticle_weight_at_conduction_bottom": 0.77, "gap_between_the_same_states_in_r²SCAN_eV": 0.89, "gap_between_the_same_states_with_bare_exchange_eV": 7.2, "band_gap_with_spin_orbit_eV": 1.55, "least_direct_gap_with_spin_orbit_eV": 1.59}, "structure": {"cell": {"a": 5.345, "b": 3.687, "c": 9.122, "beta": 97.41}, "sites": [["Zr", "2e", 0.2139, 0.25, 0.3357], ["Se", "2e", 0.7367, 0.25, 0.4409], ["S", "2e", 0.0201, 0.25, 0.8316], ["S", "2e", 0.6325, 0.25, 0.8355]], "relaxed_in": "r²SCAN+rVV10", "starting_structure": "a calculated one from the Open Quantum Materials Database"}, "ground_state": {"method": "r²SCAN+rVV10", "program": "dft", "energy_above_hull_meV_per_atom": 54, "band_gap_eV": 0.87, "magnetic_order": "none"}, "notes_on_the_results": {"notes": ["G₀W₀ starts from r²SCAN without rVV10, whose gap on this structure is 0.89 eV.", "Other k-points, in another valley or along a flat band, lie so near an edge in energy that whether the gap is direct is too close to tell. Taken at face value, the valence band is 0.05 eV lower at the zone-boundary point k = (0, 0, 0.5) than at Γ.", "On 72 k-points, with the screening and the empty bands cut off at 100 eV, G₀W₀'s gap is an unconverged 1.44 eV. Extrapolating the mesh, from 40 and 72 points, changes that by −0.01 eV. Extrapolating the basis, by runs with harder PAW files and cutoffs of up to 260 eV on a coarser mesh, and by a remainder that is fitted to higher cutoffs in small cells, changes it by +0.16 eV. The numerical error is about ±0.06 eV, mostly from the basis.", "The remaining notes are on the crystal's structure and ground state.", "The crystal lies 54 meV per atom above another structure of this formula, one from our own calculations in space group P2_1/m too but with its atoms arranged differently."]}, "run_times": {"this_property": ["G₀W₀@r²SCAN quasiparticle energies with their ground state, 3 runs (8 atoms): from 12 s (4 k-points, 1,737 bands, 260 eV screening cutoff) to 29 s (72 k-points, 445 bands, 100 eV screening cutoff) on 16 vCPUs, summing to 63 s.", "G₀W₀@r²SCAN quasiparticle energies with their ground state, 3 runs (8 atoms, 4 k-points): from 7 s (445 bands, 100 eV screening cutoff) to 19 s (898 bands, 165 eV screening cutoff) on 4 vCPUs (Intel Xeon), summing to 36 s.", "r²SCAN+rVV10 single point with band energies (8 atoms, 140 k-points, bands at 36 k-points): 8 s on 4 vCPUs (Intel Xeon 6975P-C).", "r²SCAN single point, 2 runs (8 atoms): 7 s (48 k-points) and 12 s (210 k-points) on 4 vCPUs (AMD EPYC).", "r²SCAN single point with band energies (8 atoms, 140 k-points, bands at 219 k-points): 8 s on 16 vCPUs (AMD EPYC).", "r²SCAN single point with band energies (8 atoms, 140 k-points, bands at 25 k-points): 6 s on 4 vCPUs (AMD EPYC).", "r²SCAN+SOC single point with band energies (8 atoms, 80 k-points, with a search for the band edges over many further k-points): 11 s on 16 vCPUs (Intel Xeon).", "Together these used 26 vCPU-minutes."]}}